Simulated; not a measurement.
{"formula": "LaPtZn2Si", "space_group": "Imm2", "property": "plasma frequency and Fermi velocity", "method": {"name": "r²SCAN", "program": "The DFT code and BoltzTraP2 26.3.1", "known_error": "In our tests on 28 metals, its plasma frequencies missed the measured ones by 13% in the median and were mostly too high, most of all in the magnets Fe and FeSn, at 1.7 and 2.6 times the measured."}, "notes": ["BoltzTraP2 interpolated the bands from 320 irreducible k-points. The sums over the Fermi surface are at 300 K, without spin–orbit coupling. The plasma frequency is Drude's, unscreened. All electrons are taken to have one mean free path λ, which isn't calculated. Correlations that make electrons heavier are left out."], "structure": {"cell": {"a": 4.284, "b": 4.282, "c": 10.229}, "sites": [["La", "2a", 0, 0, 0], ["Pt", "2b", 0, 0.5, 0.2381], ["Zn", "2a", 0, 0, 0.3823], ["Zn", "2b", 0, 0.5, 0.7497], ["Si", "2a", 0, 0, 0.6238]], "relaxed_in": "r²SCAN", "starting_structure": "a calculated one from the Alexandria database"}, "values": {"plasma_frequency_eV": 4.88, "rms_fermi_velocity_1e5_m_per_s": 6.05, "resistivity_times_mean_free_path_1e-16_ohm_m2": 13.5, "lowest_plasma_frequency_eV": 4.58, "highest_plasma_frequency_eV": 5.15, "resistivity_times_mean_free_path_along_best_axis_1e-16_ohm_m2": 11.8, "resistivity_times_mean_free_path_along_worst_axis_1e-16_ohm_m2": 15.9}, "ground_state": {"method": "r²SCAN", "program": "dft", "energy_above_hull_meV_per_atom": 73, "magnetic_order": "none"}, "notes_on_the_results": {"notes": ["The plasma frequency is 5.15 eV along c, 4.89 along a and 4.58 along b, with a root mean square of 4.88. On their own k-mesh, these sums have 0.47 states per eV and atom at the Fermi level.", "The resistivity times λ is 11.8 × 10⁻¹⁶ Ω m² along c, 13.3 along a and 15.9 along b, with a harmonic mean of 13.5."]}, "run_times": {"this_property": ["r²SCAN single point with band energies, 3 runs (5 atoms, 480 k-points): from 15 s (bands at 152 k-points) to 24 s (bands at 320 k-points) on 4 vCPUs (AMD EPYC), summing to 58 s.", "BoltzTraP2, band interpolation and Boltzmann transport, 2 runs (5 atoms, 4 bands): 12 s (152 irreducible k-points) and 12 s (320 irreducible k-points) on 4 vCPUs (AMD EPYC).", "Together these used 5.5 vCPU-minutes."]}}